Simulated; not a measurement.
{"formula": "Ca2Cu3", "space_group": "Immm", "property": "electric field gradients and quadrupole couplings", "method": {"name": "r²SCAN", "program": "dft", "known_error": "In our tests on 74 crystals, 83 quadrupole couplings of various elements lay typically 10% from the measured ones, and within 25% four times in five, though small ones can be far off."}, "notes": ["The gradients are for atoms at rest. Vzz is the tensor's principal value of largest size. A coupling is the size of eQVzz/h, for the isotope's tabulated quadrupole moment Q (Stone, IAEA, INDC(NDS)-0833, 2021). A site's number counts its element's sites in the structure's order."], "caution": "Some of these results are doubtful; see the notes after them.", "values": {"sites": {"Ca": {"Vzz_1e21_V_per_m2": -1.89, "asymmetry": 0.78, "isotope": "43Ca", "quadrupole_coupling_size_MHz": 1.87, "highest_NQR_line_MHz": 0.374}, "Cu1": {"Vzz_1e21_V_per_m2": -4.95, "asymmetry": 0.1, "Vzz_axis": "along a", "isotope": "63Cu", "quadrupole_coupling_size_MHz": 26.3, "highest_NQR_line_MHz": 13.2}, "Cu2": {"Vzz_1e21_V_per_m2": 4.89, "asymmetry": 0.64, "Vzz_axis": "along c", "isotope": "63Cu", "quadrupole_coupling_size_MHz": 26.0, "highest_NQR_line_MHz": 13.9}}}, "structure": {"cell": {"a": 4.337, "b": 5.055, "c": 9.033}, "sites": [["Ca", "4i", 0, 0, 0.3086], ["Cu", "2b", 0, 0.5, 0.5], ["Cu", "4g", 0, 0.247, 0]], "relaxed_in": "r²SCAN", "starting_structure": "a calculated one from the Alexandria database"}, "ground_state": {"method": "r²SCAN", "program": "dft", "energy_above_hull_meV_per_atom": 6, "magnetic_order": "none"}, "notes_on_the_results": {"notes": ["By Löwdin's projections, Cu1's d orbitals hold 9.79 electrons, and dxy + dx²−y² − (dxz + dyz)/2 − dz² is +0.01, with z along the axis of Vzz; Cu2's d orbitals hold 9.77 electrons, and dxy + dx²−y² − (dxz + dyz)/2 − dz² is −0.02, with z along the axis of Vzz. These counts move charge from anions to cations, so they compare only between sites with like neighbours, and to about 0.03 electron. A positive imbalance makes Vzz more positive, but uneven p orbitals, which aren't counted, often outweigh it.", "At Ca, a coarser mesh of k-points may change the gradient by up to a quarter, or by 0.04 × 10²¹ V/m² where it is small."]}, "run_times": {"this_property": ["r²SCAN single point with electric field gradients (5 atoms, 4,000 k-points): 18 s on 16 vCPUs (AMD EPYC).", "r²SCAN single point with electric field gradients (5 atoms, 2,000 k-points): 30 s on 4 vCPUs (AMD EPYC).", "r²SCAN single point (5 atoms, 864 k-points): 17 s on 4 vCPUs (AMD EPYC).", "Together these used 7.9 vCPU-minutes."]}}